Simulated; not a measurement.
{"formula": "GdVO4", "space_group": "I4_1/amd", "property": "the elastic constants, and the bulk, shear and Young's moduli", "method": {"name": "small strains, starting from the crystal as relaxed in rVV10", "program": "VASP 6.6.1", "run_in": "rVV10", "as_run": ["VASP strained the relaxed crystal, in rVV10."], "in_general": "The cell is strained slightly along each independent direction, its atoms are relaxed, and the elastic constants are read from the stresses, in the ground state's own method and magnetic order. The moduli are Hill's means for a dense polycrystal at 0 K. They say how a perfect crystal gives at first, and nothing of when it yields or breaks. Our DFT code, VASP or ABINIT gives the forces and stresses, and our own scripts fit the constants to them. Outside our DFT code they also relax the atoms, and they correct VASP's stress for its cutoff."}, "notes": ["VASP strained the relaxed crystal, in rVV10."], "caution": "Some of these results are doubtful; see the notes after them.", "structure": {"origin_choice": 2, "cell": {"a": 7.261, "c": 6.412}, "sites": [["Gd", "4a", 0, 0.75, 0.125], ["V", "4b", 0, 0.25, 0.375], ["O", "16h", 0, 0.0664, 0.2032]], "relaxed_in": "rVV10", "starting_structure": "a measured one from the Crystallography Open Database"}, "values": {"bulk_modulus_in_GPa": 129, "shear_modulus_in_GPa": 45, "Young's_modulus_in_GPa": 122}, "notes_on_the_results": {"notes": ["Elastic constants in GPa (atoms relaxed under strains of about 1%, x along a and y in the plane of a and b): C₁₁ = 234, C₁₂ = 45.6, C₁₃ = 81.9, C₃₃ = 288, C₄₄ = 42.0, C₆₆ = 13.4.", "A polycrystal, by Hill's mean: bulk modulus 129 GPa, shear modulus 45.3 GPa, Young's modulus 122 GPa, Poisson's ratio 0.34. The crystal is so anisotropic that the mean is only a rough guide, since Reuss's and Voigt's bounds put the shear modulus between 34.6 and 56.0 GPa."]}, "run_times": {"this_calculation": ["The learned potential PET-OMat, finite-difference Hessian to precondition DFT's relaxation, 5 runs (12 atoms): 9 to 15 s each on 4 vCPUs, summing to 56 s.", "VASP, rVV10 relaxation in a fixed cell for the elastic constants, 5 runs (12 atoms, 5×5×5 k-mesh, spin-polarised): from 4.2 min (2 steps) to 10 min (3 steps) on 16 vCPUs, summing to 42 min.", "Together these used 11 vCPU-hours."]}}